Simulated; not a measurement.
{"formula": "HfFe2Si2", "space_group": "I4/mmm", "property": "magnetic ground state among collinear orders", "method": {"name": "r²SCAN", "program": "dft", "known_error": "On metals of V to Ni other than oxides and halides in our tests, it told rightly whether a magnet has a net moment or is an antiferromagnet in 82 of 96, made strong magnets' net moments 14% too large on average, and gave moments to 13 of 22 that have no magnetic order. Its competing phases and elements may have used any of our builds. Put on one zero, their energies agreed within 0.13 meV per atom in nine of ten, but about one magnetic run in fifty ended in another state."}, "notes": ["The moments are spins alone, and a site's is that within a sphere whose radius is about 0.4 of its atom's shortest bond.", "The values with spin–orbit coupling rest on a further run, with no atom moved and the spins started along c. All the others leave it out.", "r²SCAN puts the magnetic metals Cr, Fe and Co too low in energy beside many of their compounds, so one that has been made can seem unstable, most of all where that element is among its competing phases.", "Plain r²SCAN's moments in the antiferromagnetic metals that we tested were about right where the measured ones are large, but 1 to 2 μB too high where those are about 2 μB or less. Plain r²SCAN also gives moments, small or large, to many metals that have no magnetic order."], "caution": "Some of these results are doubtful; see the notes after them.", "structure": {"cell": {"a": 3.646, "c": 10.54}, "sites": [["Hf", "2a", 0, 0, 0], ["Fe", "4d", 0, 0.5, 0.25], ["Si", "4e", 0, 0, 0.3919]], "relaxed_in": "r²SCAN", "starting_structure": "a calculated one from the Open Quantum Materials Database"}, "values": {"magnetic_order": "antiferromagnetic", "kind_of_order_is_decided_in_this_method": true, "net_moment_μB_per_formula_unit": 0.0, "site_moments_μB": {"Fe": [2.51, -2.51]}, "with_spin_orbit": {"sizes_of_spin_moments_μB": {"Fe": 2.5}}, "without_it_on_the_same_k_points": {"sizes_of_spin_moments_μB": {"Fe": 2.51}}, "list_of_orders": [{"order": "the ground state's order (spins opposed in none of the Fe–Fe pairs at 2.58 Å and all at 5.26 Å)", "energy_meV_per_magnetic_atom": -17.7}, {"order": "parallel spins", "energy_meV_per_magnetic_atom": 0}, {"order": "spins opposed in half of the Fe–Fe pairs at 2.58 Å and all at 5.26 Å", "energy_meV_per_magnetic_atom": 100}, {"order": "spins opposed in half of the Fe–Fe pairs at 2.58 Å and none at 5.26 Å", "energy_meV_per_magnetic_atom": 151}, {"order": "spins opposed in all of the Fe–Fe pairs at 2.58 Å and none at 5.26 Å", "energy_meV_per_magnetic_atom": 211}]}, "ground_state": {"method": "r²SCAN", "program": "dft", "energy_above_hull_meV_per_atom": 40}, "notes_on_the_results": {"notes": ["By their coarse meshes of k-points, the list's energies can be several meV off.", "The crystal's relaxation moved far from the starting structure.", "The crystal lies 40 meV per atom above another structure of this formula, one from the Materials Project in space group Pbcm.", "Spins are parallel out to 5.16 Å, and opposed in all of the Fe–Fe pairs at 5.27 Å and in none at 5.76 Å. The spins form alternating (001) layers, 5.3 Å apart.", "This is the lowest state found from 25 collinear starts. The list's distances and energies, per Fe, are from rougher runs with fewer k-points, on one structure close to the final one. With the two compared states relaxed and with the full k-points, this state lies 17.9 meV per Fe below parallel spins. The list leaves out further states, from +348 up."]}}